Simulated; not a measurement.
{"formula": "Pd3Cu12Au", "space_group": "P4/mmm", "property": "plasma frequency and Fermi velocity", "method": {"name": "r²SCAN", "program": "The DFT code and BoltzTraP2 26.3.1", "known_error": "In our tests on 28 metals, its plasma frequencies missed the measured ones by 13% in the median and were mostly too high, most of all in the magnets Fe and FeSn, at 1.7 and 2.6 times the measured."}, "notes": ["BoltzTraP2 interpolated the bands from 1710 irreducible k-points. The sums over the Fermi surface are at 300 K, without spin–orbit coupling. The plasma frequency is Drude's, unscreened. All electrons are taken to have one mean free path λ, which isn't calculated. Correlations that make electrons heavier are left out."], "values": {"plasma_frequency_eV": 6.48, "rms_fermi_velocity_1e5_m_per_s": 7.81, "resistivity_times_mean_free_path_1e-16_ohm_m2": 10.1, "lowest_plasma_frequency_eV": 6.35, "highest_plasma_frequency_eV": 6.54, "resistivity_times_mean_free_path_along_best_axis_1e-16_ohm_m2": 9.91, "resistivity_times_mean_free_path_along_worst_axis_1e-16_ohm_m2": 10.5}, "structure": {"cell": {"a": 3.687, "c": 14.756}, "sites": [["Pd", "1a", 0, 0, 0], ["Pd", "2g", 0, 0, 0.2479], ["Cu", "1c", 0.5, 0.5, 0], ["Cu", "1d", 0.5, 0.5, 0.5], ["Cu", "2h", 0.5, 0.5, 0.2473], ["Cu", "4i", 0, 0.5, 0.1238], ["Cu", "4i", 0, 0.5, 0.3713], ["Au", "1b", 0, 0, 0.5]], "relaxed_in": "r²SCAN", "starting_structure": "a calculated one from the Alexandria database"}, "ground_state": {"method": "r²SCAN", "program": "dft", "energy_above_hull_meV_per_atom": 1, "magnetic_order": "none"}, "notes_on_the_results": {"notes": ["The plasma frequency is 6.54 eV in the ab plane and 6.35 along c, with a root mean square of 6.48. On their own k-mesh, these sums have 0.33 states per eV and atom at the Fermi level.", "The resistivity times λ is 9.91 × 10⁻¹⁶ Ω m² in the ab plane and 10.5 along c, with a harmonic mean of 10.1."]}, "run_times": {"this_property": ["r²SCAN single point with band energies, 13 runs (16 atoms, 256 k-points): from 10 s (bands at 56 k-points) to 45 s (bands at 320 k-points) on 16 vCPUs, summing to 7.3 min.", "BoltzTraP2, band interpolation and Boltzmann transport, 5 runs (16 atoms, 12 bands): from 15 s (56 irreducible k-points) to 40 s (1,710 irreducible k-points) on 4 vCPUs (AMD EPYC), summing to 2.0 min.", "Together these used 2.1 vCPU-hours."]}}